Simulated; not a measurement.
{"fragment": "RuCl2(CO)3", "formula": "RuC3O3Cl2", "covered_by": "CH3CH(CH2)CH3*, 2 in the cell, or 1.9 a nm²", "abbreviations": {"CH3CH(CH2)CH3": "isobutyl, C4H9"}, "face": "RuAl(100)", "about": "Part of a network of reactions for the thermal atomic layer deposition of RuAl on itself. The slab was cut from the crystal at rev-vdW-DF2's lattice (a = 2.993 Å), and is 8.8 Å thick, with its lowest 57% of atoms held and Al outermost. In rev-vdW-DF2 it had the lowest surface energy of 8 endings of 5 low-index faces that aren't polar, each in its smallest cell, at chemical potentials midway between those of the film's equilibria with its two neighbouring solids. In rev-vdW-DF2's tests of this slab with Cl, CO and an adatom, a finer k-mesh than the energies' moved an energy of adsorption by up to 0.02 eV (0.9%), a wider cell (where the site was the same) by 0.02 eV (0.9%), and more held layers by 0.02 eV (1.2%), where the percentages are of those energies' mean size.", "method": "Plane-wave PAW DFT in our DFT code. rev-vdW-DF2 made the structures and vibrations, from starts that learned potentials proposed, and r²SCAN+rVV10, optB88-vdW and RPBE are single points on those structures. optB88-vdW is close kin to rev-vdW-DF2, so their agreement shows little. RPBE has no dispersion, so it binds large fragments too weakly, to the slab and to each other. A star marks what is adsorbed. Energies are electronic, with no zero-point energy unless they say so. PET-MAD ran with D3 dispersion. The slab is Al48Ru36, with its lowest 48 atoms held, in a cell of 1.07 nm² by 27.5 Å, with a dipole correction. Its k-mesh is 2×2 shifted for structures and 3×3 for energies, which are extrapolated from a Gaussian smearing of 0.2 eV. Each energy had a search for lower electronic states. rev-vdW-DF2's also tested for a magnet, and the other methods have spin only where it found one. In a bond or a structure the slab's atoms are marked (s) and the layer's (l), and z is from the slab's highest atom under the layer alone. Atoms count as bonded within 1.22 times the sum of their covalent radii plus 0.1 Å, and hollows of different stacking aren't told apart. Wavenumbers are with the slab held still, so by the reduced mass the stretch of a bond to one of its atoms is too low, by up to about half where that atom is much the lighter. The layer is held still too, so the stretch of a heavy atom's bond to one of its light atoms can be several times too low. The layer's copies are spectators, and whatever the equation names is added to them. Every structure has that same count, which stay whole on the slab but are arranged anew, and its energy is taken against the layer alone, as its own search arranged it, which needn't be the lowest way. What is added can squeeze the spectators into the rest of a small cell, which can cost more than on a wide face at this coverage. Only a metal atom that is added, bare or in a complex, may bond to spectators, and not if one of its ligands is their like. Any other bond to one counts as another species, and so as another step. Whether such a layer would form, or last at a process's temperature, isn't tested here.", "the_layer_alone_in_rev-vdW-DF2": {"copies_by_their_bonds": {"C to 1 Al": 2}}, "known_errors": ["Against 9 binding energies of H, O and small molecules on Ru, Rh and Ir, derived from measurements, the mean absolute error was 0.33 eV (29% of the mean size) in rev-vdW-DF2, 0.49 (43%) in r²SCAN+rVV10, 0.33 (29%) in optB88-vdW and 0.29 (25%) in RPBE. In rev-vdW-DF2, all of them were too strong. RPBE's error is mostly that of NH₃ and two alkanes, which it binds too weakly or not at all. In rev-vdW-DF2, 7 differences between them of over 0.2 eV (0.61 on average) were 25% off, and 100% had the right sign. So rev-vdW-DF2 missed our pass mark (0.2 eV and 25%, with differences under 50% off and 85% right in sign). Trends between faces are barely tested. No measured case had a halogen, a precursor or a large ligand, or was on Mo or a compound.", "In all 26 whole reactions that were checked against tabulated enthalpies (of metal halides, carbonyls and RuO₄), all four methods put the way from the gaseous precursor to the film too far uphill, by a mean 1.6 to 1.9 eV a molecule (47% to 57% of the mean size). Their spread doesn't show this error, and how it's shared among the steps is unknown.", "That check is of clean faces. Among spectators only two values were checked, water's binding among O on Ru and CO's barrier to burning among O on Rh (with 0.44 of a layer, against the measured 0.5), and the mean absolute error was 0.18 eV (20% of the mean size) in rev-vdW-DF2, 0.33 (37%) in r²SCAN+rVV10, 0.18 (21%) in optB88-vdW and 0.27 (30%) in RPBE. These are too few for a pass.", "A lower arrangement may exist. A fragment that is no step's reactant has seldom had such a start.", "Of 161 random states and tops on covered faces, a search twice as long from another seed found one lower by over 0.1 eV for 29 (18%), by 1.12 eV at most, and only a higher one for 25. It found one for 1 of the 2 that had none.", "In 14 random cases with no spin in the narrower cells, VASP's r²SCAN+rVV10 gave the saddles' heights over their two ends within 0.008 eV of this program's on average (1.0% of their mean size), and 0.04 eV at worst."], "search": "The learned potential PET-MAD relaxed 56 starts, and then 32 changes to the lowest. The starts brought the free molecule down onto the layer or into a hole in it, or took its poses from the clean face, so a lower form may lie behind a barrier. Some were set aside, as it broke up (6 starts). Another learned potential relaxed the lowest again. DFT relaxed 5 of the proposed structures.", "reaction": "RuCl2(CO)3(g) → RuCl2(CO)3*", "its_energy_eV": {"covered": {"rev-vdW-DF2": -4.39, "r²SCAN+rVV10": -4.55, "optB88-vdW": -4.66, "RPBE": -2.75, "range": "1.91 eV, 47% of their mean size (0.27 eV without RPBE)", "signs": "agree"}, "clean": {"rev-vdW-DF2": -4.45, "r²SCAN+rVV10": -4.58, "optB88-vdW": -4.62, "RPBE": -3.24}}, "rise_from_the_clean_face_eV": {"rev-vdW-DF2": 0.06, "r²SCAN+rVV10": 0.02, "optB88-vdW": -0.04, "RPBE": 0.49, "range": "0.53 eV, 348% of their mean size (0.10 eV without RPBE)", "signs": "differ"}, "entrance": "PET-MAD pressed the molecule through the layer onto the slab and lifted it off in several ways, and DFT relaxed only the highest point of the lowest one or two, with the height of its centre held and springs that keep its bonds from stretching far, which can raise it. A point whose layer then moved by over 0.8 Å is passed over, so the easiest way in may be lower. It lay 5.9 Å from the slab, and at -0.46 eV against the free molecule in rev-vdW-DF2. So no clear barrier over the gas was seen, but the potential may hide one further in. The layer moved by up to 0.5 Å in that relaxation, so a point further in may lie higher.", "in_rev-vdW-DF2": {"bonded": "Ru to 1 Al; O to 1 Al; Cl to 1 Al (×2)", "bonded_on_the_clean_face": "Ru to 1 Al; O to 1 Al; Cl to 1 Al (×2)", "bonds_to_the_slab_Å": {"Ru1–Al(s)": [2.8], "O5–Al(s)": [2.09], "Cl8–Al(s)": [2.36], "Cl9–Al(s)": [2.32]}, "own_bonds_Å": {"Ru1–C2": 1.96, "C2–O3": 1.15, "Ru1–C4": 1.82, "C4–O5": 1.2, "Ru1–C6": 1.86, "C6–O7": 1.16, "Ru1–Cl8": 2.48, "Ru1–Cl9": 2.6}, "bader_charge_e": -1.81, "bader_charges_e": {"Ru1": 0.64, "C2": 0.95, "O3": -1.1, "C4": 0.62, "O5": -1.28, "C6": 0.94, "O7": -1.13, "Cl8": -0.71, "Cl9": -0.75}, "work_function_eV": {"the_layer_alone": 3.64, "with_it": 4.39}, "to_the_nearest_spectators_Å": ["O7–H(l) 2.48", "Cl8–H(l) 2.61"], "structure_Å": "Ru1 0.00 0.00 2.61; C2 -0.21 0.42 4.51; O3 -0.41 0.43 5.64; C4 -0.83 -1.52 2.05; O5 -1.40 -2.56 1.82; C6 1.60 -0.92 2.87; O7 2.60 -1.46 3.05; Cl8 -2.06 1.32 2.17; Cl9 1.47 2.11 2.17; Al(s) 0.06 -0.44 -0.16; Al(s) -1.62 -2.94 -0.22; Al(s) -2.39 1.22 -0.16; Al(s) 1.70 2.08 -0.15; H(l) 4.01 -3.38 2.34; H(l) -4.53 2.11 2.48"}, "doubts": ["Some of these results are doubtful; see the notes after them."], "notes_on_the_results": {"doubts": ["On PET-MAD 6 of 56 starts of RuCl2(CO)3* broke up, so it may split where it reaches the slab, as most of those starts put it in a ready hole in the layer. Its state is only the lowest that stayed whole.", "In rev-vdW-DF2 2 of 5 starts of RuCl2(CO)3* on the clean face didn't stay as they were. The lowest of those became Ru(CO)3* + 2 Cl*, 1.53 eV below the given state, which may be short-lived.", "On PET-MAD 28 of 112 starts of RuCl2(CO)3* on the clean face broke up, so it may split as it lands. Its state is only the lowest that stayed whole."]}, "run_times": ["a search for a fragment's layers with the learned potential PET-MAD (201 atoms): 7,344 s on 16 vCPUs (AMD EPYC).", "anneals by molecular dynamics, and relaxations with a learned potential, and not DFT (110 atoms): 83 s on one shared H100.", "relaxations with a learned potential, and not DFT, 2 runs (110 to 119 atoms): 2 to 3 s each on one shared H100.", "rev-vdW-DF2 relaxation of a slab in our DFT code, 10 runs (110 to 119 atoms): 110 to 560 s each on 16 vCPUs (AMD EPYC, Intel Xeon).", "rev-vdW-DF2 single point on a slab in our DFT code, with a search for lower electronic states, 6 runs (110 to 119 atoms): 25 to 1,280 s each on 16 vCPUs (AMD EPYC, Intel Xeon).", "a search for a fragment's poses with the learned potential PET-MAD (93 atoms): 1,838 s on 16 vCPUs (Intel Xeon).", "a search for a fragment's poses among spectators with the learned potential PET-MAD (119 atoms): 1,158 s on 16 vCPUs (AMD EPYC).", "r²SCAN+rVV10 single point on a slab in our DFT code, with a search for lower electronic states, 3 runs (110 to 119 atoms): 188 to 368 s each on 16 vCPUs (AMD EPYC, Intel Xeon).", "optB88-vdW single point on a slab in our DFT code, with a search for lower electronic states, 3 runs (110 to 119 atoms): 49 to 82 s each on 16 vCPUs (AMD EPYC, Intel Xeon).", "RPBE single point on a slab in our DFT code, with a search for lower electronic states, 3 runs (110 to 119 atoms): 44 to 56 s each on 16 vCPUs (AMD EPYC).", "rev-vdW-DF2 force constants of an adsorbate by finite differences in our DFT code, 2 runs (119 atoms): 487 to 660 s each on 16 vCPUs (AMD EPYC, Intel Xeon).", "rev-vdW-DF2 relaxation with a molecule's height held in our DFT code, with the learned potential PET-MAD choosing the steps, 2 runs (119 atoms): 359 to 644 s each on 16 vCPUs (AMD EPYC, Intel Xeon).", "r²SCAN+rVV10 single point on a slab in our DFT code, with a search for lower electronic states (119 atoms): 371 s on 32 vCPUs (AMD EPYC).", "optB88-vdW single point on a slab in our DFT code, with a search for lower electronic states (119 atoms): 385 s on 32 vCPUs (AMD EPYC).", "RPBE single point on a slab in our DFT code, with a search for lower electronic states (119 atoms): 526 s on 32 vCPUs (Intel Xeon)."]}